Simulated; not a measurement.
{"formula": "Mn5Rh6Sn", "space_group": "Immm", "property": "electric field gradients and quadrupole couplings", "method": {"name": "r²SCAN", "program": "dft", "known_error": "In our tests on 74 crystals, none a known magnet or with a U, 83 quadrupole couplings lay typically 10% from the measured ones, but small ones can be far off, and in four salts with nearly degenerate d orbitals Fe's Mössbauer splittings were mostly 1.6 to 3 times too large."}, "notes": ["The gradients are for atoms at rest. Vzz is the tensor's principal value of largest size. A coupling is the size of eQVzz/h, for the isotope's tabulated quadrupole moment Q (Stone, IAEA, INDC(NDS)-0833, 2021). A site's number counts its element's sites in the structure's order.", "Spin–orbit coupling is left out, which can move the gradients at and beside Sn. In our tests it moved some heavy elements' by next to nothing, and Bi's in Bi₂Se₃ by over half.", "The remaining notes are on the crystal's structure and ground state.", "r²SCAN can give a metal moments that are too large, or that the real one lacks, and can choose the wrong order.", "r²SCAN's large moments on Mn made several metals' volumes over 5% too large in our tests."], "caution": "Some of these results are doubtful; see the notes after them.", "structure": {"cell": {"a": 4.3, "b": 6.225, "c": 12.969}, "sites": [["Mn", "2a", 0, 0, 0], ["Mn", "4i", 0, 0, 0.3304], ["Mn", "4j", 0.5, 0, 0.1679], ["Rh", "4h", 0, 0.2562, 0.5], ["Rh", "8l", 0, 0.2474, 0.1671], ["Sn", "2d", 0.5, 0, 0.5]], "relaxed_in": "r²SCAN", "starting_structure": "a calculated one from the Alexandria database"}, "values": {"sites": {"Mn1": {"Vzz_1e21_V_per_m2": 1.93, "asymmetry": 0.05, "Vzz_axis": "along b", "isotope": "55Mn", "quadrupole_coupling_size_MHz": 15.4, "highest_NQR_line_MHz": 4.62}, "Mn2": {"Vzz_1e21_V_per_m2": 0.8, "asymmetry": 0.2, "Vzz_axis": "along a", "isotope": "55Mn", "quadrupole_coupling_size_MHz": 6.39, "highest_NQR_line_MHz": 1.9}, "Mn3": {"Vzz_1e21_V_per_m2": -0.68, "asymmetry": 0.68, "Vzz_axis": "along c", "isotope": "55Mn", "quadrupole_coupling_size_MHz": 5.39, "highest_NQR_line_MHz": 1.51}, "Rh1": {"Vzz_1e21_V_per_m2": 1.79, "asymmetry": 0.81}, "Rh2": {"Vzz_1e21_V_per_m2": -2.36, "asymmetry": 0.23}, "Sn": {"Vzz_1e21_V_per_m2": -0.98, "asymmetry": 0.36}}}, "ground_state": {"method": "r²SCAN", "program": "dft", "energy_above_hull_meV_per_atom": 4, "magnetic_order": "antiferromagnetic"}, "notes_on_the_results": {"notes": ["By Löwdin's projections, Mn1's d orbitals hold 5.47 electrons, and dxy + dx²−y² − (dxz + dyz)/2 − dz² is +0.04, with z along the axis of Vzz; Mn2's d orbitals hold 5.48 electrons, and dxy + dx²−y² − (dxz + dyz)/2 − dz² is +0.03, with z along the axis of Vzz; Mn3's d orbitals hold 5.48 electrons, and dxy + dx²−y² − (dxz + dyz)/2 − dz² is −0.04, with z along the axis of Vzz. These counts move charge from anions to cations, so they compare only between sites with like neighbours, and to about 0.03 electron. A positive imbalance makes Vzz more positive, but uneven p orbitals, which aren't counted, often outweigh it.", "At Rh1, Rh2 and Sn, a coarser mesh of k-points may change the gradient by up to a quarter, or by 0.04 × 10²¹ V/m² where it is small.", "The gradients are those of the magnetic state, whose order, uneven filling of the orbitals or slight distortion can give a site a gradient or an asymmetry that the structure's symmetry forbids. Where it makes a site's atoms differ, the largest is given. Vzz runs from +0.23 to +0.80 at Mn2, from −0.68 to −0.59 at Mn3 and from −2.36 to −2.24 at Rh2. An NQR line leaves out the hyperfine field of that order, which would split it.", "Where the asymmetry is near 1, Vzz's sign and axis say little.", "The remaining notes are on the crystal's structure and ground state.", "In its magnetic order, a distortion shifts atoms by up to 0.02 Å, which is averaged out in the structure that is given."]}, "run_times": {"this_property": ["r²SCAN single point with electric field gradients, 2 runs (24 atoms, spin-polarised): 1.7 min (270 k-points) and 3.6 min (576 k-points) on 16 vCPUs.", "r²SCAN single point (24 atoms, 270 k-points, spin-polarised): 2.6 min on 16 vCPUs (Intel Xeon).", "Together these used 2.1 vCPU-hours."]}}